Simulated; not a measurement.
{"formula": "Sc12RuIn3", "space_group": "P4/mmm", "property": "relaxed structure and formation energy", "method": {"name": "r²SCAN", "program": "dft", "known_error": "On alloys and other crystals with few anions or none in our tests, it missed measured formation enthalpies by 0.05 eV per atom and volumes by 1.5% on average. Its competing phases and elements may have used any of our builds. Put on one zero, their energies agreed within 0.13 meV per atom in nine of ten, but about one magnetic run in fifty ended in another state."}, "notes": ["A learned potential took the relaxation's first steps, and DFT finished it. No distortion of lower symmetry was looked for, except any that an order of spins or orbitals brings, so the crystal may be unstable against one.", "The hull is built from a list of measured and predicted phases of these elements, in the same method. Most of those were relaxed by a learned potential and then loosely by DFT, which in a few left the potential's cell as it was.", "In our tests the cohesive energies of 22 transition metals missed by 0.4 eV per atom on average, and a compound carries its elements' errors in proportion.", "The states at the Fermi level are averaged over about 0.1 eV.", "A label such as Sc1 counts that element's sites, in the structure's order.", "The formation energy is relative to hcp Sc (ferromagnetic in r²SCAN, unlike the real metal; the moments lower that metal by about 40 meV per Sc atom), hcp Ru and tetragonal In.", "Our list of phases has no other structure of this formula, so none was compared.", "r²SCAN can give a metal moments that are too large, or that the real one lacks, and can choose the wrong order."], "caution": "Some of these results are doubtful; see the notes after them.", "structure": {"cell": {"a": 4.557, "c": 17.225}, "sites": [["Sc", "1a", 0, 0, 0], ["Sc", "1b", 0, 0, 0.5], ["Sc", "2g", 0, 0, 0.2396], ["Sc", "4i", 0, 0.5, 0.1056], ["Sc", "4i", 0, 0.5, 0.3694], ["Ru", "1c", 0.5, 0.5, 0], ["In", "1d", 0.5, 0.5, 0.5], ["In", "2h", 0.5, 0.5, 0.2403]], "relaxed_in": "r²SCAN", "before_relaxation": {"source": "a calculated one from the Alexandria database", "space_group": "P4/mmm", "cell": {"a": 4.526, "c": 17.431}, "sites": [["Sc", "1a", 0, 0, 0], ["Sc", "1b", 0, 0, 0.5], ["Sc", "2g", 0, 0, 0.24], ["Sc", "4i", 0, 0.5, 0.1066], ["Sc", "4i", 0, 0.5, 0.37], ["Ru", "1c", 0.5, 0.5, 0], ["In", "1d", 0.5, 0.5, 0.5], ["In", "2h", 0.5, 0.5, 0.2422]]}}, "values": {"formation_energy_eV_per_atom": -0.302, "energy_above_hull_meV_per_atom": 80, "cohesive_energy_eV_per_atom": 4.17, "band_gap_eV": 0.0, "states_at_fermi_level_per_eV_per_atom": 0.8, "unenhanced_sommerfeld_coefficient_mJ_per_K2_per_mol_of_atoms": 1.89, "density_g_per_cm3": 4.57, "volume_Å3_per_atom": 22.35, "magnetic_order": "ferromagnetic", "kind_of_order_is_decided_in_this_method": false, "net_moment_μB_per_formula_unit": 5.47, "dimensions_of_bonding": 3, "is_polar": false, "nearest_neighbours_Å": {"Sc–Ru": 2.92, "Sc–Sc": 2.92, "Sc–In": 3.18}, "neighbours": {"Sc1": "8 Sc at 2.92 Å and 4 Ru at 3.22 Å [distorted cuboctahedron]", "Sc2 and Sc3": "8 Sc at 3.19 to 3.24 Å and 4 In at 3.22 Å [cuboctahedron]", "Sc4": "9 Sc (8 at 2.92 to 3.24 and 1 at 3.64 Å), 2 Ru at 2.92 Å and 2 In at 3.25 Å", "Sc5": "4 In (2 at 3.18 and 2 at 3.20 Å) and 8 Sc (2 at 3.19, 2 at 3.20 and 4 at 3.22 Å) [cuboctahedron]", "Ru": "12 Sc (8 at 2.92 and 4 at 3.22 Å) [distorted cuboctahedron]", "In1 and In2": "12 Sc at 3.18 to 3.25 Å [cuboctahedron]"}, "lowest_mixture_of_other_formulas": [{"formula": "Sc3In", "space_group": "P6_3/mmc", "share_of_atoms": 0.75, "formation_energy_eV_per_atom": -0.382, "structure_is_from": "the Materials Project"}, {"formula": "Sc11Ru4", "space_group": "Fm-3m", "share_of_atoms": 0.234, "formation_energy_eV_per_atom": -0.411, "structure_is_from": "the Materials Project"}, {"formula": "Sc", "share_of_atoms": 0.016}], "energy_above_that_mixture_meV_per_atom": 80}, "notes_on_the_results": {"notes": ["The magnetic order is undecided, since the lowest states are too close to rank with confidence."]}, "run_times": {"relaxation_and_ground_state": ["The learned potential PET-MAD, first guess at the structure, which DFT may not use (16 atoms): 14 s on 4 vCPUs (AMD EPYC).", "r²SCAN single point, 47 runs (16 atoms): from 8 s (98 k-points, light settings) to 2.0 min (98 k-points, spin-polarised, light settings) on 4 vCPUs, summing to 37 min.", "r²SCAN single point, 26 runs (spin-polarised): from 12 s (16 atoms, 98 k-points, light settings) to 3.3 min (32 atoms, 50 k-points, light settings) on 16 vCPUs (Intel Xeon), summing to 25 min.", "r²SCAN relaxation, 2 runs (16 atoms, 128 k-points, spin-polarised, 5 steps): 41 to 46 s each on 16 vCPUs (Intel Xeon).", "r²SCAN single point with band energies (16 atoms, 256 k-points, bands at 85 k-points, spin-polarised): 35 s on 16 vCPUs (Intel Xeon).", "Together these used 9.7 vCPU-hours."]}}